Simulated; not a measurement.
{"formula": "PbTaSe2", "space_group": "P-6m2", "property": "sound speeds, the Debye temperature, and rough estimates of the thermal conductivity", "method": {"name": "Christoffel's equation for sound, starting from the crystal as relaxed in r²SCAN+rVV10", "program": "dft", "run_in": "r²SCAN+rVV10", "by_quantity": ["Debye temperature, longitudinal speed of sound, transverse speed of sound: r²SCAN+rVV10, from the elastic constants"], "in_general": "The elastic constants, from strained cells in the ground state's own method, give the speeds and the Debye temperature. Cahill's model gives the conductivity of a glass, and Slack's formula a rough one for the crystal, with no scattering calculated and the anharmonicity guessed from Poisson's ratio. In our test on 51 measured crystals, with r²SCAN's elastic constants, Slack's was typically off by a factor of 2.6, either way. The ground state's own program gives the stresses. Our own scripts fit the elastic constants to them, and apply the published formulas."}, "values": {"longitudinal_sound_speed_of_a_polycrystal_in_km/s": 3.26, "shear_sound_speed_of_a_polycrystal_in_km/s": 1.56, "Debye_mean_of_the_sound_speeds_in_km/s": 1.51, "highest_sound_speed_in_any_direction_in_km/s": 4.23, "lowest_sound_speed_in_any_direction_in_km/s": 0.69, "acoustic_impedance_of_a_polycrystal_in_MRayl": 30.7, "Debye_temperature_from_the_elastic_constants_in_K": 155, "least_lattice_thermal_conductivity_at_300_K_by_Cahill's_model_in_W/(m_K)": 0.41, "lattice_thermal_conductivity_at_300_K_by_Slack's_formula_in_W/(m_K)": null}, "structure": {"cell": {"a": 3.447, "c": 9.361}, "sites": [["Pb", "1a", 0, 0, 0], ["Ta", "1d", "1/3", "2/3", 0.5], ["Se", "2g", 0, 0, 0.3236]], "relaxed_in": "r²SCAN+rVV10", "starting_structure": "a measured one from the Crystallography Open Database"}, "notes_on_the_results": {"notes": ["Sound, from the elastic constants by the DFT code's r²SCAN+rVV10: in a polycrystal 3.26 km/s lengthwise and 1.56 in shear, from a bulk modulus of 69.7 GPa, a shear modulus of 22.9 GPa and a density of 9.41 g/cm³. Its acoustic impedance is 30.7 MRayl.", "The three waves' speeds in km/s are 3.88, 2.28 and 0.69 along a; 4.23, 0.69 and 0.69 along c. Over all directions they range from 0.69 to 4.23.", "Debye temperature: 155 K, from a mean speed of 1.51 km/s, which is over the single crystal's directions and weights the slowest waves most.", "Cahill's model gives 0.41 W/(m K) at 300 K for the conductivity that its lattice would have as a glass, which is roughly the least that it could have.", "In r²SCAN+rVV10 it is a metal, whose electrons carry and scatter heat, so Slack's estimate is left out."]}, "run_times": {"this_calculation": ["r²SCAN+rVV10 relaxation in a fixed cell for the elastic constants, 4 runs (4 atoms, 3,528 k-points): from 20 s (4 steps) to 95 s (5 steps) on 16 vCPUs (AMD EPYC), summing to 3.9 min."]}}